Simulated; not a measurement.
{"formula": "Rb2MgPaS4", "space_group": "P2/m", "property": "band gap", "method": {"name": "HSE06, without phonons or spin–orbit coupling", "program": "dft", "known_error": "We have no test on such magnets, and in our tests on four magnetic dioxides of actinides HSE06 missed the measured gap by 0.3 eV on average."}, "notes": ["The least direct gap is taken within one spin.", "HSE06 with spin–orbit coupling isn't set up here for magnets.", "Spin–orbit coupling, which is left out, splits a partly filled f shell, and may change this gap markedly.", "Coordinates of k are in the reciprocal axes of the conventional cell.", "The remaining notes are on the crystal's structure and ground state.", "A partly filled 5f shell has several states in r²SCAN, and a calculation can end in one that is up to 0.1 eV per atom above the lowest, with another gap and another ranking of the magnetic orders.", "r²SCAN puts the filled 5f levels of protactinium too high and the empty ones too low, so the real gap may be much wider than r²SCAN's.", "r²SCAN+rVV10 can choose the wrong magnetic order, or give one to a crystal that really has none."], "caution": "The crystal's structure or ground state is in some doubt; see the notes after the results.", "values": {"band_gap_eV": 1.69, "gap_type": "indirect", "valence_top_at": "zone-boundary point k = (0.5, 0.5, −0.5)", "conduction_bottom_at": "Γ", "least_direct_gap_eV": 1.9, "least_direct_gap_at": "Γ", "band_gap_with_spin_orbit_eV": null}, "structure": {"cell": {"a": 6.814, "b": 4.073, "c": 7.964, "beta": 107.34}, "sites": [["Rb", "1a", 0, 0, 0], ["Rb", "1e", 0.5, 0.5, 0], ["Mg", "1f", 0, 0.5, 0.5], ["Pa", "1g", 0.5, 0, 0.5], ["S", "2m", 0.2262, 0, 0.6864], ["S", "2n", 0.264, 0.5, 0.3052]], "relaxed_in": "r²SCAN+rVV10", "starting_structure": "a calculated one from the Alexandria database"}, "ground_state": {"method": "r²SCAN+rVV10", "program": "dft", "energy_above_hull_meV_per_atom": null, "band_gap_eV": 0.39, "magnetic_order": "ferromagnetic", "kind_of_order_is_decided_in_this_method": false}, "notes_on_the_results": {"notes": ["Both edges belong to the majority spin.", "HSE06 was started in more than one way, since it can stay in whichever state of an open shell it begins with.", "The run that is given began from a filling of the orbitals that a search in PBEsol+U had found, with a U on the d or f orbitals in its semilocal first stage alone.", "It ends 18 meV per atom below the state that HSE06 reaches from r²SCAN+rVV10's moments alone, on the same structure.", "The remaining notes are on the crystal's structure and ground state.", "The ground state's moments on protactinium are the spins alone, without the orbital moments that spin–orbit coupling brings. The real moments on protactinium, and their order, may be quite different, or they may vanish.", "The magnetic order is undecided, since the lowest states are too close to rank with confidence.", "The gap depends on the order: in r²SCAN+rVV10 and on the same k-points, another state, with opposed spins and no net moment, has a gap that is 0.20 eV wider.", "The f electrons can settle in several states here, and a plain start needn't reach the lowest. So after a first relaxation and search of the magnetic orders, the DFT code searched for it, on coarse settings and with no symmetry imposed. The r²SCAN+rVV10 structure and order were then found again, starting from that search's orbitals. A lower state may still exist, as in a larger cell. The crystal isn't compared with competing phases, since their orbitals weren't searched in that way. The ground state wasn't run with spin–orbit coupling, since such a run can't be started from chosen orbitals here."]}, "run_times": {"this_property": ["HSE06 single point with band energies, 3 runs (8 atoms, 45 k-points, bands at 9 k-points, spin-polarised): 4.7 to 13 min each on 16 vCPUs (Intel Xeon), summing to 23 min.", "PBEsol+U single point, 2 runs (8 atoms, 12 k-points, spin-polarised): 13 to 29 s each on 4 vCPUs (Intel Xeon).", "PBEsol+U single point (8 atoms, 12 k-points, spin-polarised): 25 s on 16 vCPUs (Intel Xeon).", "PBEsol+U search for the lowest filling of the orbitals (8 atoms, 12 k-points, spin-polarised, light settings): 60 s on 4 vCPUs (Intel Xeon).", "Together these used 6.3 vCPU-hours."]}}